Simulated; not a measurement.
{"formula": "Ca2MnZn3Ge4", "space_group": "P-4m2", "property": "Bader charges", "method": {"name": "r²SCAN, with Bader's analysis of the density", "program": "our DFT code", "known_error": "In our tests on over 100 crystals, our DFT code's and VASP's mean charges of an element differed by 0.01 e in the median, and by about 0.3 e at most, in perchlorates, where our DFT code's match a calculation with all the electrons."}, "notes": ["Sites are numbered by element in the order of the structure's list, and are given only where an element's atoms differ by 0.05 e or more.", "A Bader charge is not an oxidation state: in a salt it's usually smaller, and in an alloy it also counts how the atoms share the space.", "Our own script averages the atoms' charges, and gives any maximum of the density on a bond between two like atoms of a non-metal or metalloid to those atoms.", "Electrons between the atoms, as in an electride, count as an atom's unless the density has a maximum there.", "The remaining notes are on the crystal's structure and ground state.", "r²SCAN can give a metal moments that are too large, or that the real one lacks, and can choose the wrong order."], "structure": {"cell": {"a": 4.229, "c": 10.708}, "sites": [["Ca", "2g", 0, 0.5, 0.2498], ["Mn", "1a", 0, 0, 0], ["Zn", "1b", 0.5, 0.5, 0], ["Zn", "2g", 0, 0.5, 0.6367], ["Ge", "1c", 0.5, 0.5, 0.5], ["Ge", "1d", 0, 0, 0.5], ["Ge", "2g", 0, 0.5, 0.8628]], "relaxed_in": "r²SCAN", "starting_structure": "a calculated one from the Alexandria database"}, "values": {"mean_charges_e": {"Ca": 1.42, "Mn": 0.55, "Zn": 0.01, "Ge": -0.86}, "charges_of_unlike_sites_e": {"Zn1": 0.12, "Zn2": -0.04, "Ge1": -0.53, "Ge2": -0.52, "Ge3": -1.19}, "mean_basin_volumes_Å3": {"Ca": 14.4, "Mn": 15.2, "Zn": 16.6, "Ge": 24.4}}, "ground_state": {"method": "r²SCAN", "program": "our DFT code", "energy_above_hull_meV_per_atom": 19, "magnetic_order": "antiferromagnetic"}, "run_times": {"this_property": ["Our DFT code, r²SCAN single point with Bader charges (20 atoms, 256 k-points, spin-polarised): 78 s on 16 vCPUs (AMD EPYC)."]}}